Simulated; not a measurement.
{"formula": "SbAsTeSe2", "space_group": "R3m", "property": "point defect", "of": {"defect": "N on Se's site", "site": ["Se", "3a", 0, 0, 0.3875]}, "method": {"name": "DD-RSH-CAM supercell at one k-point, with the atoms held where r²SCAN+rVV10 left them after a search in PBEsol, and corrected for its size", "program": "VASP 6.6.1, with our DFT code for the band gap and the permittivities, and pydefect 0.10.1 for the correction", "known_error": "Four deep acceptors' levels were 0.4 to 1.2 eV deeper than measured."}, "notes": ["Only the nearest neighbours are listed, so longer bonds may be left out.", "A shallow level's depth isn't the hybrid's own, since the model takes its mass and permittivity from the study in r²SCAN.", "The remaining notes are on the crystal's structure and ground state.", "The ground state's two gaps alone don't show whether spin–orbit coupling has inverted the bands.", "Without spin–orbit coupling, a narrow gap in r²SCAN+rVV10 of a compound of Sb, Te, Hg or Tl can be too wide as well as too narrow.", "With spin–orbit coupling a gap in r²SCAN+rVV10 is usually too narrow, unless the bands are inverted, so it needn't be nearer the real one than the gap without."], "caution": "Some of these results are doubtful; see the notes after them.", "values": {"host_band_gap_eV": 0.33, "stable_charges": [0, -1], "transition_levels": [{"charges": "0/-1", "above_valence_band_eV": 0.0, "below_conduction_band_eV": 0.33, "kind": "shallow acceptor"}]}, "structure": {"cell": {"a": 3.994, "c": 29.117}, "sites": [["Sb", "3a", 0, 0, 0], ["As", "3a", 0, 0, 0.2115], ["Te", "3a", 0, 0, 0.8235], ["Se", "3a", 0, 0, 0.3875], ["Se", "3a", 0, 0, 0.6035]], "relaxed_in": "r²SCAN+rVV10", "starting_structure": "a calculated one, made by putting other elements into a structure from the Materials Project or the Crystallography Open Database and relaxing it with the learned potential PET-OMat"}, "ground_state": {"method": "r²SCAN+rVV10", "program": "our DFT code", "energy_above_hull_meV_per_atom": 6, "magnetic_order": "none"}, "notes_on_the_results": {"notes": ["Those differ slightly, which adds to the error of any difference between the runs, and can by itself fail a check.", "Charges from +1 to −1 were calculated, in a supercell of 50 atoms whose images lie 10.6 Å apart. There, at one mean-value k-point, away from Γ, VASP relaxed eleven defect structures with PBEsol, and then, with r²SCAN+rVV10, the best at each charge that the defect held. A relaxation stops, often at its first step in the second functional, once it is predicted to gain under 4 meV more in the first or 8 meV in the second, and that gain is counted. One that runs out of steps may have up to 50 meV left. The size correction (after Kumagai and Oba) uses a static permittivity of 20 to over 200 by axis, from our DFT code's perturbation theory with r²SCAN. That functional gives this crystal a direct gap of only 0.30 eV, so the permittivity is a rough one, from a coarse k-mesh that avoids the points of high symmetry. Of two sites it is on the one that is lowest at a charge of −1, by 0.37 eV in PBEsol. Its other charges were started only there, and on another site its levels may differ.", "VASP then ran DD-RSH-CAM on two of the defect's structures and on the perfect cell, with the atoms held. Those are the states that were stable in r²SCAN or might become so, and the hybrid hasn't tested any other charge. The valence-band top is the perfect cell's highest level, moved by r²SCAN's step from its k-point to the true top, and the gap of 0.3 eV is DD-RSH-CAM's by our DFT code. These values leave out spin–orbit coupling, which narrows the ground state's gap by 0.13 eV. DD-RSH-CAM's share of exact exchange falls from 100% at short range to 3% at long range, which is the inverse of the crystal's electronic permittivity, and is half way between at 0.4 Å.", "As the Fermi level rises through the gap, the defect's charge goes from 0 to −1. (0/−1) is shallow: no deeper state of its hole was found, and a hydrogen-like model with a calculated band mass of 0.25 free-electron masses binds it by under 0.01 eV. No positive state was found to be stable in the gap.", "Counting from the valence-band top, the study from r²SCAN+rVV10's energies, in HSE06's gap of 0.5 eV, has (0/−1) shallow, under 0.01 eV from the valence-band top by a hydrogen-like model.", "At a charge of −1, it has 3 Sb at 2.13 Å, where Se had 3 Sb at 2.79 Å, and lies 0.8 Å off the site.", "In DD-RSH-CAM some of the charge is in a band at a charge of 0, so that state is left out.", "These further numbers aren't settled. A state at a charge of 0 isn't counted, since some of the charge is in a band. If it is counted, then by DD-RSH-CAM's own states, at 0 and −1, (0/−1) lies 0.19 eV inside the valence band. The energy of so spread a hole depends on the cell. At its one k-point, the perfect crystal's highest filled level lies 0.18 eV below the valence-band top, and the hole gains up to 0.06 eV by exchange with itself."]}, "run_times": {"this_property": ["Our DFT code, r²SCAN DFPT permittivity and Born charges with their ground state (5 atoms, 392 k-points, further k-points of its own for the field's response): 62 s on 16 vCPUs (AMD EPYC).", "Our DFT code, RPA@r²SCAN dielectric matrix at one q-point with its ground state (5 atoms, 4 k-points, 1,204 empty bands, 150 eV screening cutoff): 9 s on 16 vCPUs (Intel Xeon).", "Our DFT code, DD-RSH-CAM single point (5 atoms, 121 k-points): 44 s on 16 vCPUs (Intel Xeon).", "Our DFT code, DD-RSH-CAM's screened stand-in single point with band energies, 3 runs (5 atoms, 121 k-points): from 46 s (bands at 3 k-points) to 2.4 min (bands at 7 k-points) on 16 vCPUs, summing to 4.2 min.", "Our DFT code, r²SCAN single point, 2 runs (5 atoms): 6 s (100 k-points) and 8 s (392 k-points) on 4 vCPUs (AMD EPYC).", "Our DFT code, r²SCAN single point with band energies, 3 runs (5 atoms, 200 k-points): from 6 s (bands at 3 k-points) to 18 s (bands at 104 k-points) on 4 vCPUs (AMD EPYC), summing to 32 s.", "Our DFT code, HSE06 single point with band energies (5 atoms, 121 k-points, bands at 6 k-points): 71 s on 16 vCPUs (Intel Xeon).", "Our DFT code, r²SCAN single point with band energies (5 atoms, 169 k-points, bands at 4 k-points): 5 s on 4 vCPUs (AMD EPYC 9R45).", "Our DFT code, r²SCAN DFPT permittivity and Born charges with their ground state (5 atoms, 100 k-points): 3.9 min on 4 vCPUs (AMD EPYC 9R45).", "Our DFT code, r²SCAN DFPT Γ-point phonons with their ground state (5 atoms, 100 k-points): 17 min on 4 vCPUs (Intel Xeon Platinum 8375C).", "pydefect, finite-size charge corrections, 11 runs: 2 to 4 s each on 4 vCPUs (AMD EPYC), summing to 34 s.", "Its runs, timed or not, include those on the perfect crystal, and the semilocal search for the defect's structures."]}}